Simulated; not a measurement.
{"formula": "FeRh3Ga4", "space_group": "P4/mmm", "property": "orbital make-up of the electronic states", "method": {"name": "r²SCAN, with Löwdin's projections of the states", "program": "our DFT code", "known_error": "In our tests on 61 crystals, our DFT code and VASP agreed within 0.05 eV on a centre and 1 point on a share nine times in ten, but another choice of orbitals often changes a share by 10 to 60% of itself, and typically moves a centre by 0.1 eV, or by 0.3 for an early metal's d and 0.7 for a metal's p."}, "notes": ["Our DFT code projects the states on free atoms' orbitals, made orthogonal by Löwdin's method, and our own script averages over energy, so counts and shares are approximate.", "A shell's centre is the mean energy of the middle 80% of its filled states, over all its element's atoms, and its marks are the means around their 10% and 90% points. Its count includes its share of the bonds, so a formally empty shell has one too.", "Energies are from the Fermi level, and states are counted down to −12 eV, or −17 for Ga 4s and Ga 4p. A shell may have gaps between its marks, so its centre is a mean and needn't be a level. Weight in a distant band can pull a mark far out, and the centre too.", "Densities of states are of both spins, and are converged to about 5%, except beside narrow peaks and in dips. Those at the Fermi level are averaged over about 0.1 eV, so beside a steep edge they take in its tail.", "The rest of the states lies in shells that aren't named, such as most elements' outer s, or in no orbital, as between the atoms. Most metals' empty p shells aren't projected on, so their neighbours' counts and shares take in part of that weight.", "The remaining notes are on the crystal's structure and ground state.", "r²SCAN puts the magnetic metals Cr, Fe and Co too low in energy beside many of their compounds, so one that has been made can seem unstable, most of all where that element is among its competing phases.", "r²SCAN can give a metal moments that are too large, or that the real one lacks, and can choose the wrong order."], "caution": "The crystal's structure or ground state is in some doubt; see the notes after the results.", "structure": {"cell": {"a": 2.965, "c": 12.155}, "sites": [["Fe", "1a", 0, 0, 0], ["Rh", "1b", 0, 0, 0.5], ["Rh", "2g", 0, 0, 0.2499], ["Ga", "2h", 0.5, 0.5, 0.1217], ["Ga", "2h", 0.5, 0.5, 0.3736]], "relaxed_in": "r²SCAN", "starting_structure": "a calculated one from the Alexandria database"}, "values": {"filled_shells": {"Fe 3d": {"electrons_per_atom": 6.8, "centre_eV": -2.51, "lower_mark_eV": -4.5, "upper_mark_eV": -0.7}, "Rh 4d": {"electrons_per_atom": 8.4, "centre_eV": -3.09, "lower_mark_eV": -5.7, "upper_mark_eV": -1.4}, "Ga 4s": {"electrons_per_atom": 1.0, "centre_eV": -8.04, "lower_mark_eV": -10.4, "upper_mark_eV": -4.4}, "Ga 4p": {"electrons_per_atom": 2.1, "centre_eV": -4.67, "lower_mark_eV": -8.8, "upper_mark_eV": -1.5}}, "states_at_the_fermi_level_per_eV_per_atom": 0.31, "mean_states_per_eV_per_atom_in_ranges_from_the_fermi_level": {"−1.5 to 0 eV": 0.45, "−0.3 to 0 eV": 0.29, "0 to 0.3 eV": 0.32, "0 to 1.5 eV": 0.46}, "shares_at_the_fermi_level_percent": {"Fe 3d": 39, "Rh 4d": 33, "Ga 4p": 18, "Ga 4s": 5, "the rest": 5}, "states_at_the_fermi_level_per_eV_per_atom_of_its_element": {"Fe 3d": 0.96, "Rh 4d": 0.27, "Ga 4s": 0.03, "Ga 4p": 0.11}}, "ground_state": {"method": "r²SCAN", "program": "our DFT code", "energy_above_hull_meV_per_atom": 55, "magnetic_order": "antiferromagnetic"}, "notes_on_the_results": {"notes": ["Within 1.5 eV of the Fermi level the density of states, per eV and atom and averaged over about 0.1 eV, is highest (0.87) at the lower end of that range. Within 1.5 eV of the Fermi level it is lowest (0.27) at −0.15 eV.", "The remaining notes are on the crystal's structure and ground state.", "In its magnetic order, a distortion strains the crystal by up to 0.6%, which is averaged out in the structure that is given."]}, "run_times": {"this_property": ["Our DFT code, r²SCAN single point with density of states (16 atoms, 432 k-points, 3,168-point k-mesh for the density of states, spin-polarised): 3.1 min on 16 vCPUs (AMD EPYC)."]}}